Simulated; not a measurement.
{"formula": "Sr2Zn2O2SeS", "space_group": "P3m1", "property": "point defect", "of": {"defect": "Sr vacancy", "site": ["Sr", "1b", "1/3", "2/3", 0.4887]}, "method": {"name": "HSE06 supercell at one k-point, with the atoms held where r²SCAN left them after a search in PBEsol, and corrected for its size", "program": "VASP 6.6.1, with our DFT code for the band gap and the permittivities, and pydefect 0.10.1 for the correction", "known_error": "This sort of defect wasn't checked systematically, but donors' levels deeper than 0.1 eV were 0.3 eV from measured ones on average, and anion vacancies' 0.5 eV; it binds localised holes less deeply than our study in r²SCAN, by up to 2 eV in the widest gaps."}, "notes": ["At a charge of 0 or above, the vacancy's holes can bond the anions around it in many ways. So further starting structures brought those anions together, or moved one towards the empty site. The most promising new structures, if any, were also relaxed in r²SCAN, and count where it finds them clearly lower. A still lower one isn't ruled out.", "The remaining notes are on the crystal's structure and ground state.", "The gap in r²SCAN is typically 20 to 30% too narrow, by our tests."], "caution": "Some of these results are doubtful; see the notes after them.", "values": {"host_band_gap_eV": 3.1, "stable_charges": null, "transition_levels": [{"charges": "+4/+2", "above_valence_band_eV": null, "below_conduction_band_eV": null}, {"charges": "+2/-2", "above_valence_band_eV": null, "below_conduction_band_eV": null}]}, "structure": {"cell": {"a": 3.968, "c": 11.684}, "sites": [["Sr", "1a", 0, 0, 0], ["Sr", "1b", "1/3", "2/3", 0.4887], ["Zn", "1c", "2/3", "1/3", 0.2643], ["Zn", "1c", "2/3", "1/3", 0.7754], ["O", "1c", "2/3", "1/3", 0.4257], ["O", "1c", "2/3", "1/3", 0.9369], ["Se", "1a", 0, 0, 0.6931], ["S", "1b", "1/3", "2/3", 0.1945]], "relaxed_in": "r²SCAN", "starting_structure": "a calculated one from the Open Quantum Materials Database"}, "ground_state": {"method": "r²SCAN", "program": "our DFT code", "energy_above_hull_meV_per_atom": 3, "magnetic_order": "none"}, "notes_on_the_results": {"notes": ["Charges from +4 to −2 were calculated, in a supercell of 56 atoms whose images lie 10.5 Å apart. There, at one mean-value k-point, away from Γ, VASP relaxed 30 defect structures with PBEsol, and then, with r²SCAN, the best at each charge that the defect held. A relaxation stops, often at its first step in the second functional, once it is predicted to gain under 4 meV more in the first or 8 meV in the second, and that gain is counted. One that runs out of steps may have up to 50 meV left. The size correction (after Kumagai and Oba) uses a static permittivity of 9.2 to 10.9 by axis. Of two sites it is on the one that is lowest at a charge of −2, by 0.05 eV in PBEsol. Its other charges were started only there, and on another site its levels may differ.", "VASP then ran HSE06 on seven of the defect's structures and on the perfect cell, with the atoms held. Those are the states that were stable in r²SCAN or might become so, and the hybrid hasn't tested any other charge. The valence-band top is the perfect cell's highest level, moved by r²SCAN's step from its k-point to the true top, and the gap of 3.1 eV is HSE06's by our DFT code.", "As the Fermi level rises through the gap, the defect's charge seems to go from +4 to +2, then −2. (+4/+2) isn't settled, and came out 0.75 eV above the valence-band top and 2.35 eV below the conduction-band bottom. It takes more than one electron at once (negative U), and there the charge +3 lies 0.53 eV higher. (+2/−2) isn't settled: at a charge of −1, the study in r²SCAN, with self-interaction taken out, traps its hole, and the hybrid binds it less than that study does, and by under 0.6 eV if at all, on a structure from that study. Whatever that state's energy, the charges 0 and −2 cross 0.29 eV above the valence-band top and 2.81 eV below the conduction-band bottom. The charge of +2 may not be stable at all, since the state at a charge of −1 may lie lower.", "Counting from the valence-band top, the study from r²SCAN's energies, in the same gap, has (+4/+2) at 0.64 eV; (+2/−1) unsettled at 0.83 eV; (−1/−2) at 1.07 eV. That study's energy at a charge of −1 isn't plain r²SCAN's, whose self-interaction tends to spread a carrier. The trapped hole's energy is taken from its orbital, as calculated in the same structure without that carrier. Not all of that study's levels are settled.", "At a charge of −2, its 3 nearest O (at first 2.41 Å away) move about 0.3 Å outwards. At a charge of +2, one Se atom nearby moves 2.7 Å, into the empty site, and then has 2 O at 1.83 Å. At a charge of +4, one Se atom nearby moves 3.3 Å, into the empty site, and then has 3 O at 1.74 Å.", "With self-interaction taken out, the study in r²SCAN traps a hole 1.07 eV from the valence-band top, at a charge of −1. Methods can differ by half an eV or more on such a carrier, even on one structure.", "These further numbers aren't settled. A state at a charge of −1 isn't counted, since a carrier is bound less than in r²SCAN with its self-interaction taken out. If it is counted, then by HSE06's own states, at +4, +3, +2, +1, 0, −1 and −2, the metastable (−1/−2) lies 0.51 eV above the valence-band top, and (+2/−2) lies 0.99 eV above the valence-band top.", "At a charge of +4 it has in effect become Se on Sr's site beside a vacancy of Se. No barrier to that change was calculated, so a plain vacancy may persist, with other levels. Only the nearest neighbours are listed, so longer bonds may be left out.", "HSE06 often makes so wide a gap too narrow, by a few tenths of an eV or, in the widest, by over 2 eV, so levels may lie further from one edge or both than is given, and one just inside the true gap may be missed."]}, "run_times": {"this_property": ["Our DFT code, r²SCAN single point (8 atoms, 72 k-points): 7 s on 4 vCPUs (AMD EPYC).", "Our DFT code, HSE06 single point (8 atoms, 72 k-points): 36 s on 16 vCPUs (AMD EPYC).", "Our DFT code, r²SCAN single point with band energies (8 atoms, 144 k-points, bands at 4 k-points): 7 s on 4 vCPUs (AMD EPYC).", "Our DFT code, r²SCAN DFPT Γ-point phonons, permittivity and Born charges with their ground state (8 atoms, 144 k-points, further k-points of its own for the field's response): 40 s on 16 vCPUs (AMD EPYC).", "pydefect, finite-size charge corrections, 37 runs: 2 to 5 s each on 4 vCPUs, summing to 87 s.", "Its runs, timed or not, include those on the perfect crystal, and the semilocal search for the defect's structures."]}}